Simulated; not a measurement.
{"film": "amorphous In–Ga–Zn oxide (In:Ga:Zn = 2:1:3)", "defect": "an oxygen vacancy", "series": "Oxygen vacancies in amorphous In–Ga–Zn oxide (In:Ga:Zn = 2:1:3), from site to site", "method": "Plane-wave PAW DFT in our DFT code, at the one k-point (¼, ¼, ¼) and at the film's own fixed lattice. r²SCAN found the structures, with the middle of a smooth cutoff at 330 eV in the searches and then at 540 eV. HSE06, DD-PBE0 and HISS are single points at those structures, at 510 eV. DD-PBE0 has 1/ε∞ = 0.26 of exact exchange, by the film's calculated ε∞, and HISS is a double range-separated hybrid. An even number of electrons was relaxed without spin, and then tested for a lower magnetic state in r²SCAN, but in the hybrids only at saddles with a narrow gap. \"HSE06, relaxed\" is no single point, but has each structure converged again in HSE06. At each charge DFT relaxed starting structures about the site, and for a full shell that stayed there a learned potential proposed more. The lowest form at the site was taken, which needn't be the lowest in the cell. Where hops were searched, it then settled, step by step, into any lower minimum that it reaches with its electrons kept, either over less than 0.2 eV or, if that minimum is no hop away, by a way no higher than its lowest hop. Values are for the settled form unless they say otherwise. A vacancy lies at that O site of the perfect film which is left over when all O are matched to those by the least movement, so it can move while trapped electrons stay on some of the same metals. An ionised one often settles at another site, and its main level then includes that move. Annealing, which wasn't done, would let an ionised one find lower sites and the glass close up further about it, and so raise its levels. A formation energy has the Fermi level at the conduction edge, counts O from ½O₂ and H from ½H₂ at rest, and has Kumagai and Oba's correction for a charge's images. A level (q/q′) is the Fermi level at which those charges tie. Levels are counted from the same method's conduction edge in the perfect cell, with its atoms at rest, so a negative one is in the gap and a positive one in the band. That edge is at Γ, from a 2×2×2 mesh. Electrons that spread over more than a quarter of the atoms are the band's, and give no value. Atoms' shares and charges, lengths and harmonic wavenumbers are r²SCAN's. A free energy adds the ideal gas and three modes for each atom that comes or goes, and no other change in the film's vibrations or edges. To see whether the glass itself had relaxed, each full shell's form was undone, with any missing O put back in the best of up to 25 holes. A form one hop away wasn't, and may include such a gain. It's the end of one of the lowest few hops, and others may end lower. In, Ga and Zn count as bonded to O within 2.65, 2.35 and 2.5 Å, and to H within 2.45, 2.2 and 2.25. A bond to O is broken or made if it passes that by 0.15 Å on both sides. Coordinates are in Å from the O, the vacant site, the H or the middle of two H.", "film's_making": "The film is modelled by 7 cubic, periodic and stoichiometric cells of 162 atoms, with no surface and no hydrogen of their own. A learned potential cooled each from a melt, at 10 K/ps from 1,900 to 700 K, at no pressure. 3 more of this film's cells were dropped for beginning to crystallise. r²SCAN relaxed the cells to zero pressure, though a cube keeps a shear stress of about 1 GPa, and aged them: it put a vacancy (neutral, and +2) or a proton at each O, or a hydride beside each metal atom, relaxed, undid that and relaxed again, and kept any form that was over 0.04 eV lower with no O–O or metal–metal bond. A wider search can still find lower ones. A sputtered or ALD film isn't made so, and its structure may differ.", "known_errors": "At 34 sites r²SCAN's search was repeated with twice the effort and another seed. Of their 60 forms, 49 kept their energy within 0.05 eV. Seven came out lower, by up to 0.4 eV (about 30% of r²SCAN's gap), and four higher, by up to 0.75. Forms in five compositions were relaxed again in cells eight times as large, in r²SCAN at the lower cutoff and with no new search. Some bare vacancies then gave their electrons to the band, and fell by 0.4 to 1.5 eV (30% of r²SCAN's gap or more), so the small cell can hold forms that a film wouldn't. They were all three neutral ones whose filled level lay within 0.3 eV of the conduction edge, three of 13 from there to 0.7, and seven of nine at +1 within 0.6, but none of 13 deeper forms. With electrons kept at the defect, 39 levels moved by 0.05 eV (root mean square; 4% of that gap), and 81 formation energies by 0.06, but 20 others, in which more than five atoms move over 0.5 Å, by 0.18 (15%). At the same structures, 16 r²SCAN levels differed in VASP by 0.04 eV, and 40 formation energies by 0.07 (root mean squares; 3 and 5% of the gap). From each method's conduction edge, 29 levels lay on average 0.57 eV higher in r²SCAN than in the RPA with G₀W₀'s edge, and 0.40 higher in HSE06 (19 and 14% of G₀W₀'s gap). DD-PBE0's and HISS's differed from the RPA's by 2 and 5% of it (root mean squares), though their gaps are 17% wider. Where the ionised vacancy barely stays at its site, how far it settles depends on the search. ", "lab_check": "We found no measured thermodynamic level or formation energy of this defect in an amorphous film, so those and their trends with composition are unchecked. In crystalline ZnO, each method makes the vacancy deep, with no stable +1 charge, as is observed. Its filled level's depth there was 32% (1.0 eV) less than its absorption peak's energy in HSE06, which misses our bar of 0.8 eV, and 9 to 11% less in DD-PBE0 and HISS. With no bar set, 53 neutral vacancies' filled levels in amorphous InGaZnO₄ were compared with the mean optical depths of states in two sorts of transistor, which were put down to vacancies only by comparison with DFT. On average HSE06's were 17 and 31% too shallow, DD-PBE0's 36 and 13% too deep, and HISS's within 15%. HSE06's gap of amorphous InGaZnO₄ is 21% under measured ones, and DD-PBE0's and HISS's are 8 to 9% over.", "cell": {"atoms": "In24 Ga12 Zn36 O90", "side_Å": 12.71, "film's_density_g/cm³": 6.06}, "site": "cell 5, site 154 (In3Zn), an O that was chosen at random, apart from its cell's others", "that_O_in_the_perfect_film": {"its_metals_(and_how_many_O_each_has)": "In at 2.10 Å (6 O), In at 2.10 Å (6 O), Zn at 2.17 Å (5 O), In at 2.26 Å (6 O)", "Bader_charge_e": -1.29, "electron's_potential_energy_over_the_mean_at_O_eV": 0.32, "atoms_within_3.5_Å_xyz": "O 0.00 0.00 0.00; In 1.70 -0.29 1.20; In -1.84 -0.79 -0.65; Zn -0.89 1.61 1.16; In 0.98 0.41 -1.99; O -2.09 1.50 -0.53; O 1.09 1.81 1.75; O 2.63 0.63 -0.53; O -0.77 -0.63 -2.63; O -0.91 -2.85 -0.34; O 0.58 -1.70 2.45; Zn -1.07 -2.54 1.59; Zn 0.98 -2.93 -0.88; O 2.46 -2.16 0.31; O 0.11 2.38 -2.40; O -2.26 0.91 2.43"}, "cell's_gap_eV": {"r²SCAN": 1.19, "HSE06": 2.26, "DD-PBE0": 3.05, "HISS": 3.2, "HSE06, relaxed": 2.31}, "calculated_static_permittivity_in_the_correction": 14.4, "charges": [{"charge": "+2", "starting_structures": "27, of which 1 went to another place or bonding", "has_settled_at_another_O_site": {"its_metals_(and_how_many_O_each_has)": "Ga at 1.93 Å (5 O), Zn at 1.96 Å (4 O), Zn at 2.07 Å (5 O), In at 2.30 Å (6 O)", "Bader_charge_e": -1.28, "electron's_potential_energy_over_the_mean_at_O_eV": 0.21}, "from_the_chosen_site_Å": 2.63, "film's_change": {"furthest_move": "O by 2.28 Å", "move_over_0.5_Å": "3 O, 2 Zn and 1 Ga", "bonds_broken": "1 Ga–O and 5 Zn–O", "bonds_made": "3 In–O and 4 Zn–O"}, "atoms_within_3.5_Å_xyz": "O -0.15 1.78 -0.25; Zn -1.85 1.04 0.51; O 1.79 -1.25 0.58; Ga 0.37 1.15 -1.93; Zn 1.30 0.11 2.02; In 0.34 -2.59 -0.12; O -2.31 -0.82 0.99; O -0.74 0.14 -2.94; O -0.25 -0.39 3.02; O 2.21 0.89 -1.96; O -1.33 -2.48 -1.41; O 1.35 -2.14 -2.04; O -2.98 0.83 -1.09; Zn -0.38 -1.71 -2.95", "formation_energy_eV": {"r²SCAN": 2.25, "HSE06": 2.38, "DD-PBE0": 3.09, "HISS": 3.34, "HSE06, relaxed": 2.46}, "of_which_the_images'_correction_in_r²SCAN_eV": 0.37, "formation_energy_at_the_chosen_site,_before_it_settles_eV": {"r²SCAN": 2.6, "HSE06": 2.76, "DD-PBE0": 3.47, "HISS": 3.79, "HSE06, relaxed": 2.83}}, {"charge": "+1", "starting_structures": "3, of which 2 gave electrons to the conduction band", "trapped_electrons": {"of_the_highest_filled_level": "In with 4 O has 26% (and gains 0.53 e), Zn with 3 O has 13% (and gains 0.15 e)", "closest_of_those_metals": "In–Zn at 2.64 Å, against 3.29 in the perfect film"}, "film's_change": {"furthest_move": "In by 2.72 Å", "move_over_0.5_Å": "3 In, 12 O, 6 Zn and 2 Ga", "bonds_broken": "3 In–O, 1 Ga–O and 7 Zn–O", "bonds_made": "4 In–O and 7 Zn–O"}, "trapped_electrons'_Kohn–Sham_level_eV": {"r²SCAN": -0.96, "HSE06": -1.7, "DD-PBE0": -2.46, "HISS": -2.41, "HSE06, relaxed": -1.65}, "formation_energy_eV": {"r²SCAN": 4.23, "HSE06": 4.29, "DD-PBE0": 4.68, "HISS": 5.2, "HSE06, relaxed": 4.32}, "of_which_the_images'_correction_in_r²SCAN_eV": 0.12}, {"charge": "0", "starting_structures": "76, of which 50 gave electrons to the conduction band and 9 went to another place or bonding", "trapped_electrons": {"of_the_highest_filled_level": "In with 4 O has 19% (and gains 0.62 e), Zn with 3 O has 18% (and gains 0.35 e)", "closest_of_those_metals": "In–Zn at 2.69 Å, against 4.27 in the perfect film"}, "film's_change": {"furthest_move": "In by 2.14 Å", "move_over_0.5_Å": "2 In, 3 Zn, 1 Ga and 2 O", "bonds_broken": "1 In–O, 2 Ga–O and 3 Zn–O", "bonds_made": "3 In–O and 3 Zn–O"}, "atoms_within_3.5_Å_xyz": "In 1.82 -0.35 1.16; O -1.78 1.24 -0.34; In -2.04 -0.93 -0.66; Zn -0.88 1.74 1.42; O 1.06 1.70 1.60; O -0.93 -0.81 -2.40; O 2.60 0.62 -0.52; O 0.48 -1.61 2.34; O -0.93 -2.88 -0.32; Zn 0.96 -2.92 -0.92; O 2.27 -2.27 0.39; Zn -1.11 -2.60 1.60; Ga -1.54 2.33 -1.87", "trapped_electrons'_Kohn–Sham_level_eV": {"r²SCAN": -0.13, "HSE06": -0.56, "DD-PBE0": -1.25, "HISS": -0.91, "HSE06, relaxed": -0.74}, "formation_energy_eV": {"r²SCAN": 3.82, "HSE06": 3.63, "DD-PBE0": 3.68, "HISS": 4.15, "HSE06, relaxed": 3.61}}], "level_(+2/0)_from_the_conduction_edge_eV": {"r²SCAN": 0.78, "HSE06": 0.62, "DD-PBE0": 0.29, "HISS": 0.41, "HSE06, relaxed": 0.58}, "stable_charge_at_the_conduction_edge,_before_any_hop": {"r²SCAN": "+2", "HSE06": "+2", "DD-PBE0": "+2", "HISS": "+2", "HSE06, relaxed": "+2"}, "those_methods_agree_on_it": true, "levels_with_every_charge_at_the_chosen_site_eV": {"(+2/0)": {"r²SCAN": 0.61, "HSE06": 0.44, "DD-PBE0": 0.1, "HISS": 0.18, "HSE06, relaxed": 0.39}, "(+2/+1)": {"r²SCAN": 1.62, "HSE06": 1.53, "DD-PBE0": 1.21, "HISS": 1.41, "HSE06, relaxed": 1.49}, "(+1/0)": {"r²SCAN": -0.41, "HSE06": -0.66, "DD-PBE0": -1.0, "HISS": -1.05, "HSE06, relaxed": -0.71}}, "correlation_energy_U_there,_the_second_electron's_level_less_the_first's_eV": {"r²SCAN": -2.03, "HSE06": -2.19, "DD-PBE0": -2.21, "HISS": -2.46, "HSE06, relaxed": -2.2}, "notes": ["At charge 0, in r²SCAN, the highest filled level lies over the conduction edge or within 0.3 eV of it, so in a larger cell the band may take its electrons.", "At charge 0, r²SCAN's search found a way under 0.2 eV high on which it gives electrons to the conduction band.", "At charge 0, the first starts gave no form, so further ones moved metals or an O by 1 to 3 Å, and how fast this one arises is unknown.", "At charge 0, a start in which the vacancy went to another site lay 0.9 eV lower in the search.", "At charge 0, the film doesn't go back once the defect is undone, but in r²SCAN stays 0.98 eV over where it began."], "note_on_the_runs": "A run of rough relaxations has up to four, with the time of all and the steps of the longest.", "run_times": ["rough r²SCAN relaxations of a search, in our DFT code, 22 runs (161 to 162 atoms): 36 to 509 s each on 8 vCPUs (AMD EPYC).", "relaxations with a learned potential, and not DFT, 2 runs (161 atoms): 6 to 7 s each on one shared H100.", "rough r²SCAN relaxations of a search, in our DFT code, 31 runs (161 to 162 atoms): 101 to 2,406 s each on 4 vCPUs (AMD EPYC, AMD EPYC 9755, Intel Xeon).", "r²SCAN relaxation and single point, in our DFT code, 7 runs (161 to 162 atoms): 143 to 1,463 s each on 8 vCPUs (AMD EPYC, AMD EPYC 9755, Intel Xeon).", "single points in HSE06, DD-PBE0, HISS, with the search for lower states, in our DFT code, 3 runs (161 to 162 atoms): 838 to 2,555 s each on 16 vCPUs (Intel Xeon).", "HSE06 relaxation and single point, in our DFT code, 3 runs (161 to 162 atoms): 343 to 964 s each on 16 vCPUs (AMD EPYC, Intel Xeon).", "single points in HSE06, DD-PBE0, HISS, with the search for lower states, in our DFT code, 2 runs (161 atoms): 46 to 85 s each on one H100.", "HSE06 relaxation and single point, in our DFT code, 2 runs (161 atoms): 23 to 44 s each on one H100.", "the molecule O₂ in each method, in our DFT code (2 atoms): 46 s on one H200.", "r²SCAN force constants by finite differences, in our DFT code (162 atoms): 195 s on 8 vCPUs (AMD EPYC).", "single points in r²SCAN, HSE06, DD-PBE0, HISS, with the search for lower states, in our DFT code (162 atoms): 7,338 s on 32 vCPUs (Intel Xeon).", "single points in HSE06, with the search for lower states, in our DFT code (162 atoms): 39 s on one H100."]}